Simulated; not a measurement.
{"formula": "Tl3PrY2Se6", "space_group": "C2/m", "property": "refractive index and optical absorption", "method": {"name": "r²SCAN+rVV10 by independent particles, moved to HSE06's gap, without excitons, local fields, phonons or spin–orbit coupling", "program": "our DFT code", "known_error": "We have no test with 4f electrons held in the core, and in our tests on 54 other crystals with direct gaps over 1.2 eV, it missed the refractive index measured below the gap by 3% on average."}, "notes": ["If p, d or f levels of Tl form a band edge, spin–orbit coupling mixes them, which can brighten a weak or forbidden transition, though not one that parity forbids. The 4f electrons of Pr are held in the core, so every transition from or to them is missing, and the real crystal can absorb light below these onsets.", "The onsets share the error of HSE06's gap. In our tests on six semiconductors with 4f electrons in the core, HSE06's gap was narrower than the measured one, mostly an edge of absorption, by 0.35 eV on average and by up to 0.6.", "Coordinates of k are in the reciprocal axes of the conventional cell.", "The remaining notes are on the crystal's structure and ground state.", "Pr is calculated as trivalent, with its 4f electrons held in the core, so their moment and levels are left out. Its PAW file is pslibrary's, regenerated with an added f projector that was set by agreement with VASP.", "The gap in r²SCAN+rVV10 is typically 20 to 30% too narrow, by our tests.", "The ground state's values with spin–orbit coupling are our DFT code's without it, plus the changes that VASP finds in r²SCAN, since our DFT code can't add it with our PAW files that hold 4f electrons in the core."], "caution": "Some of these results are doubtful; see the notes after them.", "structure": {"cell": {"a": 7.276, "b": 12.596, "c": 8.053, "beta": 107.52}, "sites": [["Tl", "2a", 0, 0, 0], ["Tl", "4g", 0, 0.3359, 0], ["Pr", "2d", 0, 0.5, 0.5], ["Y", "4h", 0, 0.1669, 0.5], ["Se", "4i", 0.2253, 0, 0.7073], ["Se", "8j", 0.2418, 0.3282, 0.7102]], "relaxed_in": "r²SCAN+rVV10", "starting_structure": "a calculated one from the Alexandria database"}, "values": {"refractive_index_at_long_wavelengths": 2.72, "electronic_permittivity": 7.42, "refractive_index_at_589_nm": 2.99, "refractive_index_at_589_nm_by_polarisation": {"along b": 2.95, "along a": 2.95, "perpendicular to the ab plane": 3.05}, "birefringence_at_long_wavelengths": 0.076, "birefringence_at_589_nm": 0.101, "abbe_number": null, "onset_of_direct_absorption_at_1_per_μm_eV": 2.75, "onset_above_band_gap_eV": 1.03, "onset_of_direct_absorption_at_10_per_μm_eV": 3.45, "direct_absorption_at_589_nm_per_μm": 0, "efficiency_of_an_ideal_solar_cell_0.5_μm_thick_by_direct_absorption_percent": 4.8}, "ground_state": {"method": "r²SCAN+rVV10", "program": "our DFT code", "energy_above_hull_meV_per_atom": 4, "magnetic_order_without_4f_moments": "none"}, "notes_on_the_results": {"notes": ["Every transition is moved up by 0.29 eV, which makes the least direct gap 2.18 eV, as in HSE06. The band gap in HSE06 is 1.72 eV, and without phonons nothing is absorbed between the two.", "The transition across r²SCAN+rVV10's least direct gap, at the zone-boundary point k = (0, 0, 0.5), is weak: its Kane energy 2|p|²/m is 0.10 eV, as a mean over polarisations. The first transition at that point whose mean Kane energy is 1 eV or more lies 1.12 eV higher.", "Direct absorption that is under 1 per μm, but can still matter in a thick piece, begins at the least direct gap of 2.18 eV.", "The polarisations' onsets lie close together: their spread, from where one reaches 1 per μm to where all do, is 0.07 eV.", "Up to 9 eV, the mean ε₂, smoothed by 0.1 eV, has peaks of 13 at 3.9 eV, 15 at 4.7 eV and 3.4 at 8.1 eV.", "The mean index rises by 0.2559 from 656 to 486 nm, for an Abbe number of 7.8, which doesn't count, since the crystal absorbs at or near those wavelengths.", "Sunlight (AM1.5G) offers 21.8 mA/cm² above the band gap of 1.72 eV, of which a film 500 nm thick on a mirror, with no reflection at its front, absorbs 3.8 by direct transitions. With only the radiative loss of a perfect absorber with that gap, a film's efficiency would be 4.8%. With so indirect a gap a real film also absorbs with a phonon's help, as silicon does, and could be far more efficient.", "Spin–orbit coupling, which is left out, narrows the least direct gap by an estimated 0.16 eV, and may move the onsets by as much. The absorption at 589 nm could then be much stronger."]}, "run_times": {"this_property": ["Our DFT code, HSE06 single point with band energies (12 atoms, 45 k-points, bands at 6 k-points): 3.9 min on 16 vCPUs (AMD EPYC).", "Our DFT code, r²SCAN+rVV10 single point with independent-particle optics (12 atoms, 48 k-points, 162 bands, k·p interpolation between the k-points): 2.2 min on 4 vCPUs (Intel Xeon).", "Our DFT code, r²SCAN+rVV10 single point with independent-particle optics (12 atoms, 48 k-points, 1 k-point for the optics, 38 empty bands): 93 s on 4 vCPUs (Intel Xeon).", "Together these used 77 vCPU-minutes."]}}